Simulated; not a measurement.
{"formula": "C18H18N2O8", "space_group": "P-1", "property": "Bader charges", "method": {"name": "r²SCAN+rVV10, with Bader's analysis of the density", "program": "our DFT code", "known_error": "In our tests on over 100 crystals, our DFT code's and VASP's mean charges of an element differed by 0.01 e in the median, and by about 0.3 e at most, in perchlorates, where our DFT code's match a calculation with all the electrons."}, "notes": ["Sites are numbered by element in the order of the structure's list, and are given only where an element's atoms differ by 0.05 e or more.", "A Bader charge is not an oxidation state: in a salt it's usually smaller, and in an alloy it also counts how the atoms share the space.", "Our own script averages the atoms' charges, and gives any maximum of the density on a bond between two like atoms of a non-metal or metalloid to those atoms.", "The remaining notes are on the crystal's structure and ground state.", "The gap in r²SCAN+rVV10 is typically 20 to 30% too narrow, by our tests."], "structure": {"cell": {"a": 5.387, "b": 6.792, "c": 11.739, "alpha": 74.96, "beta": 82.71, "gamma": 76.67}, "sites": [["C", "2i", 0.0368, 0.22, 0.0034], ["C", "2i", 0.0764, 0.6182, 0.1859], ["C", "2i", 0.1442, 0.9711, 0.4791], ["C", "2i", 0.1791, 0.9897, 0.3461], ["C", "2i", 0.1947, 0.6879, 0.9483], ["C", "2i", 0.2525, 0.7544, 0.5498], ["C", "2i", 0.3117, 0.5189, 0.1451], ["C", "2i", 0.3758, 0.5524, 0.0234], ["C", "2i", 0.4439, 0.8969, 0.3018], ["H", "2i", 0.0222, 0.5965, 0.2799], ["H", "2i", 0.0451, 0.914, 0.3191], ["H", "2i", 0.134, 0.1532, 0.2981], ["H", "2i", 0.1818, 0.1156, 0.0594], ["H", "2i", 0.23, 0.7224, 0.8531], ["H", "2i", 0.2452, 0.0752, 0.5028], ["H", "2i", 0.269, 0.4673, 0.5585], ["H", "2i", 0.3367, 0.1419, 0.8413], ["H", "2i", 0.4412, 0.4198, 0.2096], ["O", "2i", 0.193, 0.6058, 0.5105], ["O", "2i", 0.369, 0.721, 0.6375], ["O", "2i", 0.391, 0.2146, 0.6328], ["O", "2i", 0.4798, 0.9438, 0.1868], ["N", "2i", 0.0952, 0.2534, 0.8867]], "relaxed_in": "r²SCAN+rVV10", "starting_structure": "a measured one from the Crystallography Open Database"}, "values": {"mean_charges_e": {"C": 0.49, "H": 0.22, "O": -1.25, "N": -1.35}, "charges_of_unlike_sites_e": {"C1": 0.52, "C2": 0.53, "C3": 0.03, "C4": 0.0, "C5": -0.02, "C6": 1.67, "C7": -0.03, "C8": -0.01, "C9": 1.69, "H1": 0.1, "H2": 0.07, "H3": 0.05, "H4": 0.12, "H5": 0.1, "H6": 0.09, "H7": 0.65, "H8": 0.63, "H9": 0.14, "O1": -1.21, "O2": -1.26, "O3": -1.27, "O4": -1.25}, "mean_basin_volumes_Å3": {"C": 8.3, "H": 4.8, "O": 16.9, "N": 14.4}}, "ground_state": {"method": "r²SCAN+rVV10", "program": "our DFT code", "energy_above_hull_meV_per_atom": 178, "magnetic_order": "none"}, "run_times": {"this_property": ["Our DFT code, r²SCAN+rVV10 single point with Bader charges (46 atoms, 120 k-points): 26 s on 16 vCPUs (AMD EPYC)."]}}